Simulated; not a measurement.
{"formula": "FrSnSb", "space_group": "P6_3mc", "property": "refractive index and optical absorption", "method": {"name": "r²SCAN with spin–orbit coupling, by independent particles, with the shift that would give HSE06's gap without the coupling, and without excitons, local fields or phonons", "program": "dft", "known_error": "In our tests it missed 15 measured gaps of compounds of Tl, Pb or Bi by 0.4 eV on average, mostly too low, and eight refractive indices were 4% too high."}, "notes": ["Each transition is smeared by 0.1 eV, which limits how well an onset is placed.", "The remaining notes are on the crystal's structure and ground state.", "Nearly all the compounds of Fr from which the hull is built are copies of like elements' compounds, so a missing competing phase is likelier than usual.", "The ground state's two gaps alone don't show whether spin–orbit coupling has inverted the bands.", "With spin–orbit coupling a gap in r²SCAN+rVV10 is usually too narrow, unless the bands are inverted, so it needn't be nearer the real one than the gap without."], "caution": "Some of these results are doubtful; see the notes after them.", "structure": {"cell": {"a": 4.473, "c": 14.483}, "sites": [["Fr", "2b", "1/3", "2/3", 0], ["Sn", "2a", 0, 0, 0.2091], ["Sb", "2b", "1/3", "2/3", 0.3042]], "relaxed_in": "r²SCAN+rVV10", "starting_structure": "a guess, made by putting other elements into another crystal's structure, with its cell estimated from like compounds, by learned potentials and a fit to DFT's volumes"}, "values": {"refractive_index_at_long_wavelengths": 3.53, "electronic_permittivity": 12.4, "refractive_index_at_589_nm": 3.67, "refractive_index_at_589_nm_by_polarisation": {"across c": 3.92, "along c": 3.12}, "birefringence_at_long_wavelengths": 0.139, "birefringence_at_589_nm": 0.802, "abbe_number": null, "onset_of_direct_absorption_at_1_per_μm_eV": 0.38, "onset_above_band_gap_eV": 0.11, "onset_of_direct_absorption_at_10_per_μm_eV": 1.63, "direct_absorption_at_589_nm_per_μm": 26, "efficiency_of_an_ideal_solar_cell_0.5_μm_thick_by_direct_absorption_percent": 3.4}, "ground_state": {"method": "r²SCAN+rVV10", "program": "dft", "energy_above_hull_meV_per_atom": 0, "magnetic_order": "none"}, "notes_on_the_results": {"notes": ["Every transition is moved up by 0.06 eV, which without the coupling would make the least direct gap 0.51 eV, as in HSE06. The coupling narrows r²SCAN's least direct gap by 0.19 eV, to 0.25 eV, which the shift makes 0.31 eV. It narrows r²SCAN's band gap by 0.15 eV, and the same change turns the 0.42 eV in HSE06 into 0.27 eV.", "Some polarisation reaches 1 per μm at 0.31 eV, and at 0.69 eV all of them do, a spread of 0.38 eV. By axis, it is first reached at 0.69 eV across c and 0.31 eV along c. In between, the strongest absorption falls back to 1.9 per μm, at 0.55 eV.", "Up to 7 eV, the mean ε₂, smoothed by 0.1 eV, has peaks of 18 at 3.1 eV, 13 at 4.0 eV and 4.3 at 6.1 eV.", "Light of 589 nm lies above the direct gap, so the index there is the real part of a complex one, which we haven't tested and which can change fast with the wavelength. The mean index doesn't rise from 656 nm to 486, where it is 3.96 and 3.73, so it has no Abbe number.", "Sunlight (AM1.5G) offers 69.0 mA/cm² above the band gap of 0.27 eV, of which a film 500 nm thick on a mirror, with no reflection at its front, absorbs 63.6. With only the radiative loss of a perfect absorber with that gap, a film's efficiency would be 3.4%.", "Without the coupling, by the same functional and shift, absorption would reach 1 per μm at 0.51 eV, which is 0.09 eV above its band gap of 0.42 eV; the spread between polarisations would be 0.12 eV; at 589 nm the absorption would be 25 per μm and the index 3.76; a film's efficiency would be 9.9%.", "The coupling could be strong enough here to have inverted the bands, which this crystal's symmetry wouldn't show. If it has, this isn't an ordinary insulator's spectrum.", "The onsets share the error of HSE06's gap. In our tests on 27 semiconductors to which it gave under 1 eV, HSE06 missed the measured gap by 0.2 eV on average.", "The remaining notes are on the crystal's structure and ground state.", "In r²SCAN+rVV10, a gap as narrow as this crystal's is often half the real one, or less."]}, "run_times": {"this_property": ["r²SCAN single point, 2 runs (6 atoms): 12 s (50 k-points) and 20 s (243 k-points) on 4 vCPUs (Intel Xeon).", "r²SCAN single point with band energies, 4 runs (6 atoms, 147 k-points): from 20 s (bands at 10 k-points) to 39 s (bands at 57 k-points) on 4 vCPUs (Intel Xeon), summing to 1.8 min.", "HSE06 single point with band energies (6 atoms, 72 k-points, bands at 4 k-points): 24 s on 16 vCPUs (Intel Xeon).", "r²SCAN+SOC single point with band energies (6 atoms, 72 k-points, with a search for the band edges over many further k-points): 2.7 min on 16 vCPUs (Intel Xeon).", "r²SCAN+SOC ground state and band symmetries (6 atoms, 72 k-points): 38 s on 16 vCPUs (Intel Xeon).", "r²SCAN+SOC single point with independent-particle optics (6 atoms, 192 k-points, 12,288-point k-mesh for the optics, 86 empty bands): 38 min on 32 vCPUs (Intel Xeon).", "r²SCAN single point with independent-particle optics (6 atoms, 192 k-points, 12,288-point k-mesh for the optics, 43 empty bands): 5.0 min on 16 vCPUs (Intel Xeon).", "r²SCAN single point with independent-particle optics (6 atoms, 192 k-points, 43 empty bands, k·p interpolation between the k-points): 6.7 min on 4 vCPUs (Intel Xeon).", "Together these used 23 vCPU-hours."]}}